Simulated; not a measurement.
{"formula": "BaCaZrSnO6", "space_group": "F-43m", "property": "electric field gradients and quadrupole couplings", "method": {"name": "r²SCAN", "program": "dft", "known_error": "In our tests on 74 crystals, 83 quadrupole couplings of various elements lay typically 10% from the measured ones, and within 25% four times in five, though small ones can be far off."}, "notes": ["The gradients are for atoms at rest. Vzz is the tensor's principal value of largest size. A coupling is the size of eQVzz/h, for the isotope's tabulated quadrupole moment Q (Stone, IAEA, INDC(NDS)-0833, 2021).", "Spin–orbit coupling is left out, which can move the gradients at and beside Sn. In our tests it moved some heavy elements' by next to nothing, and Bi's in Bi₂Se₃ by over half.", "The remaining notes are on the crystal's structure and ground state.", "The gap in r²SCAN is typically 20 to 30% too narrow, by our tests."], "structure": {"cell": {"a": 8.233}, "sites": [["Ba", "4a", 0, 0, 0], ["Ca", "4b", 0.5, 0.5, 0.5], ["Zr", "4c", 0.25, 0.25, 0.25], ["Sn", "4d", 0.75, 0.75, 0.75], ["O", "24g", 0.5018, 0.25, 0.25]], "relaxed_in": "r²SCAN", "starting_structure": "a calculated one from the Alexandria database"}, "values": {"sites": {"Ba": {"Vzz_1e21_V_per_m2": 0.0}, "Ca": {"Vzz_1e21_V_per_m2": 0.0}, "Zr": {"Vzz_1e21_V_per_m2": 0.0}, "Sn": {"Vzz_1e21_V_per_m2": 0.0}, "O": {"Vzz_1e21_V_per_m2": 3.58, "asymmetry": 0.75, "Vzz_axis": "along ⟨100⟩ (along its bonds to Sn and Zr)", "isotope": "17O", "quadrupole_coupling_size_MHz": 2.22, "highest_NQR_line_MHz": 0.612}}}, "ground_state": {"method": "r²SCAN", "program": "dft", "energy_above_hull_meV_per_atom": 93, "magnetic_order": "none"}, "notes_on_the_results": {"notes": ["By Löwdin's projections, O's p orbital along the axis of Vzz holds 1.60 electrons, and the two across it 1.73 each on average. These counts move charge from anions to cations, so they compare only between sites with like neighbours, and to about 0.03 electron. In our tests an imbalance of under 0.2 electron followed the gradient poorly."]}, "run_times": {"this_property": ["r²SCAN single point with electric field gradients (10 atoms, 7×7×7 k-mesh): 8 s on 4 vCPUs (AMD EPYC).", "r²SCAN single point (10 atoms, 7×7×7 k-mesh): 9 s on 4 vCPUs (AMD EPYC).", "Together these used 68 vCPU-seconds."]}}